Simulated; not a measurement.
{"formula": "C4H5GdN2O7S", "space_group": "P2_1/c", "property": "refractive index and optical absorption", "method": {"name": "r²SCAN+rVV10 by independent particles, moved to HSE06's gap, without excitons, local fields, phonons or spin–orbit coupling", "program": "dft", "known_error": "We have no test on magnets, and in our tests on 54 other crystals with direct gaps over 1.2 eV, it missed the refractive index measured below the gap by 3% on average."}, "notes": ["In a magnet one shift for all transitions is crude, and those within an ion's own shell, which colour many such crystals, are missing. Local fields would lower the index and the absorption most for light polarised perpendicular to its layers. In our tests on four layered semiconductors, that index less the one within the layers was 0.2 to 0.6 too high, so a large birefringence may be half the real one, and a small one many times too small or of the wrong sign. r²SCAN+rVV10 misplaces the f levels of Gd, so the transitions from or to them are unreliable.", "Coordinates of k are in the reciprocal axes of the conventional cell.", "The remaining notes are on the crystal's structure and ground state.", "The gap in r²SCAN+rVV10 is typically 20 to 30% too narrow, by our tests.", "r²SCAN+rVV10 can choose the wrong magnetic order, or give one to a crystal that really has none."], "caution": "The crystal's structure or ground state is in some doubt; see the notes after the results.", "structure": {"cell": {"a": 11.104, "b": 6.478, "c": 12.109, "beta": 107.8}, "sites": [["Gd", "4e", 0.1615, 0.1366, 0.1065], ["C", "4e", 0.2767, 0.2236, 0.8917], ["C", "4e", 0.391, 0.2341, 0.9918], ["C", "4e", 0.4838, 0.7375, 0.9986], ["C", "4e", 0.4927, 0.2277, 0.1745], ["O", "4e", 0.0415, 0.0196, 0.226], ["O", "4e", 0.0514, 0.6807, 0.5104], ["O", "4e", 0.1331, 0.0075, 0.6007], ["O", "4e", 0.178, 0.1562, 0.9121], ["O", "4e", 0.1978, 0.6203, 0.9394], ["O", "4e", 0.2638, 0.7001, 0.6256], ["O", "4e", 0.2824, 0.2194, 0.2942], ["N", "4e", 0.3782, 0.2124, 0.1007], ["N", "4e", 0.4215, 0.7435, 0.8828], ["H", "4e", 0.0365, 0.0593, 0.8085], ["H", "4e", 0.0807, 0.5273, 0.8055], ["H", "4e", 0.327, 0.7236, 0.8474], ["H", "4e", 0.433, 0.7177, 0.0605], ["H", "4e", 0.4826, 0.7203, 0.2328], ["S", "4e", 0.1632, 0.6758, 0.0423]], "relaxed_in": "r²SCAN+rVV10", "starting_structure": "a measured one from the Crystallography Open Database"}, "values": {"refractive_index_at_long_wavelengths": 1.72, "electronic_permittivity": 2.94, "refractive_index_at_589_nm": 1.74, "refractive_index_at_589_nm_by_polarisation": {"along b": 1.62, "at 31° from c": 1.78, "at 49° from a": 1.82}, "birefringence_at_long_wavelengths": 0.185, "birefringence_at_589_nm": 0.206, "abbe_number": 38, "onset_of_direct_absorption_at_1_per_μm_eV": 4.83, "onset_above_band_gap_eV": 0.0, "onset_of_direct_absorption_at_10_per_μm_eV": 5.1, "direct_absorption_at_589_nm_per_μm": 0, "efficiency_of_an_ideal_solar_cell_0.5_μm_thick_by_direct_absorption_percent": 0.0}, "ground_state": {"method": "r²SCAN+rVV10", "program": "dft", "energy_above_hull_meV_per_atom": 96, "magnetic_order": "ferromagnetic", "kind_of_order_is_decided_in_this_method": false}, "notes_on_the_results": {"notes": ["Every transition is moved up by 0.95 eV, which makes the least direct gap 4.83 eV, as in HSE06. That is also its band gap, to within 0.02 eV.", "The transition across r²SCAN+rVV10's least direct gap, at the zone-boundary point k = (0.5, 0, 0), is weak: its Kane energy 2|p|²/m is 0.56 eV, as a mean over polarisations. That is summed over the 2 transitions within about 0.03 eV of the lowest. The first transition at that point whose mean Kane energy is 1 eV or more lies 0.28 eV higher.", "Some polarisation reaches 1 per μm at 4.83 eV, and at 4.99 eV all of them do, a spread of 0.16 eV. The first polarisation lies nearly perpendicular to the bc plane and the last along b, 90° apart.", "Up to 12 eV, the mean ε₂, smoothed by 0.1 eV, has peaks of 1.8 at 5.7 eV, 2.1 at 6.7 eV and 2.5 at 10.6 eV.", "The onsets share the error of HSE06's gap. In our tests on crystals other than halides to which it gave 4 to 6 eV, HSE06 missed 14 measured band gaps by 0.4 eV on average, nearly always too narrow, and 28 edges of absorption by as much, either way.", "The remaining notes are on the crystal's structure and ground state.", "The magnetic order is undecided, since the lowest states are too close to rank with confidence."]}, "run_times": {"this_property": ["HSE06 single point with band energies (80 atoms, 9 k-points, bands at 7 k-points, spin-polarised): 83 s on 32 vCPUs (AMD EPYC).", "r²SCAN+rVV10 single point with independent-particle optics (80 atoms, 50 k-points, 453 bands, k·p interpolation between the k-points, spin-polarised): 3.3 min on 16 vCPUs (AMD EPYC).", "r²SCAN+rVV10 single point with independent-particle optics (80 atoms, 50 k-points, 1 k-point for the optics, 170 empty bands, spin-polarised): 3.6 min on 16 vCPUs (AMD EPYC).", "Together these used 2.6 vCPU-hours."]}}